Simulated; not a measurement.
{"formula": "Zn2MoO4(SeO3)", "space_group": "P2_1", "property": "electronic permittivity and Born charges", "method": {"name": "HSE06 perturbation theory, with the ions held, on the structure from r²SCAN", "program": "dft", "known_error": "In our tests of HSE06 on 19 crystals without moments, the electronic permittivity was typically 2% from the measured one, and at worst 35% too low."}, "notes": ["Those differ slightly, which adds to the error of any difference between the runs, and can by itself fail a check.", "The indices and the reflectance, at normal incidence, hold well below the gap and above the vibrations, and the polarisability is by Clausius and Mossotti's relation. A single permittivity is a mean over directions, and the single index and the reflectance follow from the mean electronic permittivity. The principal indices are listed lowest first, and the birefringence is their spread.", "Tensors have x along a and y in the plane of a and b, and a Born tensor is that of the atom at its site's listed position, with a row for each direction of the field. An element's sites are numbered in the structure's order.", "The structure's stability wasn't tested in HSE06.", "The remaining notes are on the crystal's structure and ground state.", "In a wide-gap oxide of Ti, V, Nb, Ta, Mo or W, the gap in r²SCAN is typically 0 to 15% below the measured edge of absorption, by our tests."], "caution": "Some of these results are doubtful; see the notes after them.", "values": {"electronic_permittivity": 3.37, "refractive_index": 1.84, "principal_refractive_indices": [1.823, 1.836, 1.848], "birefringence": 0.025, "reflectance_below_the_gap": 0.087, "electronic_polarisability_Å3_per_formula_unit": 16.1, "electronic_permittivity_tensor": [[3.39, 0, 0.02], [0, 3.32, 0], [0.02, 0, 3.39]], "born_charges_e": [{"site": "Zn1", "mean": 2.63, "tensor": [[2.58, -0.02, -0.07], [-0.71, 2.59, 0], [0.09, 0.12, 2.73]]}, {"site": "Zn2", "mean": 2.46, "tensor": [[2.66, -0.07, -0.07], [0.34, 2.21, 0], [-0.26, 0.4, 2.5]]}, {"site": "Mo", "mean": 4.4, "tensor": [[4.17, 0.13, 0.02], [-0.28, 4.49, -0.2], [0.14, -0.09, 4.54]]}, {"site": "Se", "mean": 2.82, "tensor": [[3.1, 0.14, 0.1], [0.16, 2.84, 0.8], [-0.01, 0.62, 2.54]]}, {"site": "O1", "mean": -1.66, "tensor": [[-2.05, 0.63, 0.76], [0.34, -1.34, 0.18], [0.33, -0.04, -1.57]]}, {"site": "O2", "mean": -1.7, "tensor": [[-1.78, 0.59, -0.24], [0.54, -2.06, 0], [-0.09, -0.48, -1.25]]}, {"site": "O3", "mean": -1.75, "tensor": [[-2.2, -1.12, 0.86], [-1.16, -1.91, 0.51], [0.64, 0.44, -1.13]]}, {"site": "O4", "mean": -1.72, "tensor": [[-1.32, 1.02, -0.3], [1.16, -2.89, 0.61], [-0.32, 0.58, -0.95]]}, {"site": "O5", "mean": -1.69, "tensor": [[-1.57, -0.57, -0.56], [-0.78, -1.81, -0.76], [-0.01, -0.23, -1.7]]}, {"site": "O6", "mean": -2.02, "tensor": [[-2.36, 0.04, -1.57], [-0.02, -1.17, 0.07], [-1.58, 0.19, -2.52]]}, {"site": "O7", "mean": -1.78, "tensor": [[-1.22, -0.17, 1.07], [-0.25, -0.95, 0.4], [1.07, 0.38, -3.18]]}]}, "structure": {"cell": {"a": 5.146, "b": 8.321, "c": 7.228, "beta": 98.66}, "sites": [["Zn", "2a", 0.0345, 0, 0.2726], ["Zn", "2a", 0.4394, 0.1767, 0.9853], ["Mo", "2a", 0.4272, 0.665, 0.4836], ["Se", "2a", 0.0391, 0.8783, 0.8854], ["O", "2a", 0.1664, 0.3426, 0.9512], ["O", "2a", 0.2043, 0.6993, 0.8799], ["O", "2a", 0.2206, 0.514, 0.5517], ["O", "2a", 0.2522, 0.846, 0.4498], ["O", "2a", 0.2594, 0.9773, 0.0489], ["O", "2a", 0.2946, 0.1869, 0.338], ["O", "2a", 0.478, 0.109, 0.7327]], "relaxed_in": "r²SCAN", "starting_structure": "a measured one from the Crystallography Open Database"}, "ground_state": {"method": "r²SCAN", "program": "dft", "energy_above_hull_meV_per_atom": 0, "magnetic_order": "none"}, "notes_on_the_results": {"notes": ["The field's k-mesh was a little too coarse. So HSE06's response is corrected by two thirds of the change that r²SCAN shows from that mesh to a converged one, since HSE06's electronic permittivity changed by about that share in our tests. Uncorrected, the mean electronic permittivity is 3.34."]}, "run_times": {"this_property": ["HSE06 single point (22 atoms, 8 k-points): 36 s on 16 vCPUs (Intel Xeon).", "HSE06 DFPT permittivity and Born charges with their ground state (22 atoms, 8 k-points): 8.9 min on 16 vCPUs (AMD EPYC).", "r²SCAN DFPT permittivity and Born charges with their ground state (22 atoms, 8 k-points): 83 s on 16 vCPUs (AMD EPYC).", "r²SCAN DFPT permittivity and Born charges with their ground state (22 atoms, 36 k-points, further k-points of its own for the field's response): 12 s on 16 vCPUs (AMD EPYC).", "Together these used 3.0 vCPU-hours."]}}